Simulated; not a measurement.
{"material": "amorphous Be₀.₆Mg₀.₄O₀.₇₃N₀.₁₈ on monolayer MoS₂", "family": "amorphous insulators on monolayer channels", "design": {"channel": "MoS2", "host": "Be", "guest": "Mg", "share": 0.4, "nitrogen": 0.2}, "what": "one periodic stack of amorphous Be₀.₆Mg₀.₄O₀.₇₃N₀.₁₈ and monolayer MoS₂, with two interfaces", "formula": "Be51Mg34Mo12H8N16O65S24", "method": "A stack is periodic, with one perfect trigonal prismatic sheet of 12 formula units between the two faces of a film of the insulator. The film was melted and quenched alone by the learned potential PET-MAD, with every mass set to 25 u, and four hydrogens on each face, which extra anions balance (two H₂O in an oxide). Restraints kept it within 21 Å, the anions apart, and each hydrogen on an anion near its face. That potential, with D3's dispersion, laid the sheet on the film and set the stack's height. Then r²SCAN+rVV10 relaxed its atoms for up to about eight steps at Γ, and r²SCAN at one other k-point lined up the sheet and the film's middle by the potentials at their atoms. The insulator's edges are medians over 6 cells of the glass alone, which PET-MAD quenched and r²SCAN relaxed. They are from PBE0 with 1/ε∞ of exact exchange, in one snapshot of PET-MAD's zero-point and 300 K vibrations. The sheet is cut from the 2H crystal, as r²SCAN+rVV10 relaxes that. Its edges are the free sheet's in HSE06, each moved as spin–orbit coupling moves r²SCAN's. The code is our DFT code, but for the crystal, the spin–orbit shifts and the glass's ε∞, which are VASP's.", "check_against_measurements": {"summary": "This method failed its check, against 20 barriers for holes by photoemission on MoS₂ and WS₂ of one or more layers. A change of insulator was 1.31 eV off (root mean square), where 0.5 was allowed and predicting no change gives 1.28. The values were 1.0 eV off, and the worst, one each of TiO₂ and ZnO, 2.5 eV. Three changes of channel on silica were 0.95 eV off, against 0.57. Six conduction edges by internal photoemission were from 0.4 eV too low to 1.4 eV too high. These figures are from before hydrogen was tethered to the anions in the melt. The channel's gap, which the barrier for electrons subtracts, is unchecked, as are the density, the permittivity and the bonds.", "properties": {}}, "caveats": ["The barriers rest on the dipoles of the film's faces, which the potential and the assumed amount of hydrogen set, and the standard errors leave that out. The potential feels no long-range field, and nothing keeps a film unpolarised. So a stack's barriers are for the film's middle, between faces whose own can differ by 2 eV. An insulator that is grown on a sheet may meet it quite differently, and its screening of the sheet's gap isn't included.", "A stack has a gap if r²SCAN gives it over 0.3 eV at its one k-point. The others are averaged in, and the mean is unsound if they are the majority.", "By our own rule, a cell is partly crystallised if its cations' strongest Bragg peak is over half a perfect crystal's. Glassy ones have 0.15 to 0.4 of it, and some lie between.", "The hybrid's gaps of these glasses can miss those of real films by about 2 eV either way. Silica's is 9.9 eV against a measured 8.9 (Afanas'ev and Stesmans, 2000).", "The quick quench leaves defects in some films, such as molecules of water, or silicon with under four anions."], "this_stack": {"electron_barrier_ev": 2.908, "hole_barrier_ev": 0.381, "r2scan_gap_at_one_k_point_ev": 0.857}, "mean_of_all_stacks": {"electron_barrier_ev": 3.146, "hole_barrier_ev": 0.142, "percent_with_a_gap": 62.5}, "partly_crystallised": false, "strongest_bragg_peak_of_the_cations": 0.156, "closest_pair_across_without_hydrogen": {"atoms": "S–O", "angstrom": 2.76}, "hydrogens_on_no_anion": 0, "quench_ps": 15.6, "structure_from_learned_potential": {"lattice_angstrom": [[11.0, 0.0, 0.0], [-5.5, 9.526, 0.0], [0.0, 0.0, 25.585]], "sites_fractional": [["Mo", 0.1679, 0.6846, 0.056], ["S", 0.8345, 0.352, 0.9958], ["S", 0.8342, 0.3506, 0.1176], ["Mo", 0.3351, 0.0198, 0.057], ["S", 0.9997, 0.6865, 0.9972], ["S", 0.0022, 0.6846, 0.1179], ["Mo", 0.1676, 0.1854, 0.058], ["S", 0.8355, 0.8523, 0.9968], ["S", 0.8318, 0.8518, 0.1179], ["Mo", 0.3325, 0.5175, 0.0557], ["S", 0.0016, 0.1843, 0.9963], ["S", 0.9993, 0.1853, 0.1178], ["Mo", 0.5005, 0.8526, 0.0545], ["S", 0.1659, 0.5173, 0.995], ["S", 0.1679, 0.5187, 0.1169], ["Mo", 0.5007, 0.3512, 0.0571], ["S", 0.1689, 0.0207, 0.9981], ["S", 0.1694, 0.0198, 0.1189], ["Mo", 0.6662, 0.6843, 0.0563], ["S", 0.3334, 0.3491, 0.9968], ["S", 0.335, 0.354, 0.1178], ["Mo", 0.8335, 0.0188, 0.0568], ["S", 0.5003, 0.6839, 0.9944], ["S", 0.4977, 0.6862, 0.1148], ["Mo", 0.6677, 0.1849, 0.0564], ["S", 0.3323, 0.853, 0.9947], ["S", 0.335, 0.8519, 0.1155], ["Mo", 0.8338, 0.5173, 0.0572], ["S", 0.501, 0.1856, 0.996], ["S", 0.502, 0.1856, 0.1177], ["Mo", 0.0019, 0.8531, 0.0581], ["S", 0.6674, 0.5167, 0.9962], ["S", 0.6668, 0.5187, 0.1178], ["Mo", 0.0008, 0.3514, 0.0565], ["S", 0.6695, 0.0203, 0.9948], ["S", 0.6653, 0.0169, 0.1165], ["O", 0.631, 0.3296, 0.7449], ["O", 0.3021, 0.3027, 0.3006], ["O", 0.1905, 0.0689, 0.6436], ["Mg", 0.6876, 0.1759, 0.5846], ["Be", 0.0991, 0.0418, 0.694], ["O", 0.7034, 0.8295, 0.749], ["O", 0.903, 0.8952, 0.4014], ["Be", 0.3932, 0.518, 0.5296], ["Mg", 0.0217, 0.3447, 0.6335], ["Mg", 0.588, 0.8673, 0.5257], ["O", 0.6429, 0.3591, 0.447], ["Be", 0.2776, 0.427, 0.3092], ["O", 0.945, 0.8461, 0.5978], ["Mg", 0.5354, 0.4739, 0.8409], ["N", 0.9207, 0.5207, 0.4214], ["O", 0.6705, 0.5392, 0.5965], ["Be", 0.4066, 0.0476, 0.3366], ["Be", 0.1688, 0.2712, 0.5517], ["Mg", 0.0682, 0.6189, 0.828], ["Be", 0.9415, 0.4375, 0.5515], ["Mg", 0.9153, 0.2507, 0.3769], ["Be", 0.4099, 0.0376, 0.5303], ["Be", 0.7268, 0.4561, 0.7841], ["N", 0.2688, 0.8846, 0.5561], ["O", 0.0173, 0.7674, 0.8177], ["Be", 0.0815, 0.0959, 0.475], ["N", 0.3664, 0.0753, 0.8376], ["O", 0.5067, 0.2407, 0.3214], ["Mg", 0.9142, 0.178, 0.4977], ["Be", 0.0572, 0.678, 0.4202], ["Be", 0.5382, 0.5643, 0.4478], ["Be", 0.4128, 0.9188, 0.2799], ["Mg", 0.1861, 0.6402, 0.5259], ["N", 0.3981, 0.7606, 0.6329], ["Mg", 0.6831, 0.9626, 0.3242], ["O", 0.6826, 0.6438, 0.4247], ["O", 0.9346, 0.5541, 0.8891], ["Be", 0.7409, 0.1018, 0.8251], ["Be", 0.7741, 0.36, 0.4098], ["Be", 0.7181, 0.4149, 0.6016], ["O", 0.6299, 0.761, 0.3266], ["N", 0.3586, 0.7842, 0.2388], ["O", 0.928, 0.9587, 0.8233], ["Be", 0.8525, 0.7893, 0.5502], ["Be", 0.8143, 0.074, 0.655], ["O", 0.6976, 0.6653, 0.8812], ["N", 0.083, 0.7345, 0.6725], ["Be", 0.0333, 0.809, 0.7157], ["O", 0.3908, 0.7539, 0.7416], ["O", 0.8818, 0.4602, 0.7948], ["N", 0.114, 0.968, 0.745], ["Mg", 0.1394, 0.8829, 0.6155], ["O", 0.5612, 0.6861, 0.2263], ["O", 0.8287, 0.6325, 0.3078], ["Be", 0.5492, 0.9099, 0.6349], ["O", 0.6151, 0.26, 0.6325], ["O", 0.5609, 0.4955, 0.2928], ["O", 0.7724, 0.3189, 0.348], ["Mg", 0.7748, 0.735, 0.3594], ["O", 0.3626, 0.3411, 0.775], ["O", 0.905, 0.7527, 0.5004], ["Be", 0.6729, 0.0833, 0.464], ["Be", 0.3173, 0.526, 0.8407], ["Mg", 0.752, 0.3222, 0.6918], ["Mg", 0.9045, 0.7131, 0.8867], ["O", 0.5483, 0.9729, 0.5804], ["Mg", 0.4071, 0.1905, 0.6209], ["O", 0.8691, 0.0772, 0.3475], ["N", 0.362, 0.5896, 0.2931], ["Mg", 0.4984, 0.2596, 0.3971], ["Be", 0.3467, 0.7048, 0.8008], ["Mg", 0.2273, 0.3602, 0.4314], ["O", 0.8921, 0.1889, 0.8259], ["Be", 0.5366, 0.5083, 0.6328], ["O", 0.3649, 0.0572, 0.3954], ["O", 0.5355, 0.516, 0.5051], ["O", 0.0535, 0.9049, 0.9047], ["O", 0.3003, 0.8031, 0.8326], ["O", 0.6686, 0.573, 0.7795], ["Mg", 0.7822, 0.5642, 0.4676], ["Be", 0.2828, 0.3615, 0.6502], ["Mg", 0.5863, 0.9184, 0.7447], ["Be", 0.4264, 0.6881, 0.2386], ["O", 0.2619, 0.4401, 0.6975], ["O", 0.1608, 0.2949, 0.6102], ["O", 0.1417, 0.0042, 0.4543], ["O", 0.128, 0.1594, 0.8559], ["Mg", 0.3646, 0.908, 0.4372], ["Be", 0.8225, 0.45, 0.8541], ["Be", 0.5447, 0.6327, 0.2863], ["Be", 0.0559, 0.9212, 0.3958], ["Mg", 0.9939, 0.3647, 0.7818], ["N", 0.5887, 0.0292, 0.809], ["O", 0.4155, 0.174, 0.5455], ["O", 0.4559, 0.6577, 0.8254], ["N", 0.5513, 0.0347, 0.3118], ["O", 0.4555, 0.558, 0.5923], ["O", 0.1887, 0.5256, 0.8122], ["Mg", 0.5656, 0.2051, 0.8061], ["N", 0.1256, 0.6218, 0.3185], ["O", 0.3425, 0.4201, 0.8759], ["O", 0.5884, 0.6011, 0.6861], ["Be", 0.1736, 0.2224, 0.337], ["O", 0.2843, 0.9168, 0.3072], ["Be", 0.0273, 0.0017, 0.8734], ["O", 0.0366, 0.4326, 0.5057], ["O", 0.4202, 0.355, 0.6529], ["O", 0.2731, 0.3682, 0.5128], ["O", 0.6591, 0.9977, 0.6748], ["Be", 0.1627, 0.7857, 0.3321], ["Mg", 0.9167, 0.5326, 0.3395], ["Be", 0.4254, 0.9578, 0.8286], ["Mg", 0.4521, 0.6852, 0.3657], ["O", 0.9244, 0.2906, 0.7046], ["O", 0.7029, 0.7713, 0.5421], ["Be", 0.7079, 0.3024, 0.4899], ["N", 0.3878, 0.6721, 0.5226], ["O", 0.4528, 0.8018, 0.4214], ["Be", 0.4013, 0.6797, 0.4594], ["Mg", 0.4261, 0.635, 0.6922], ["N", 0.9371, 0.0464, 0.6847], ["O", 0.8404, 0.4964, 0.6491], ["Be", 0.9797, 0.1869, 0.7175], ["Mg", 0.0168, 0.0622, 0.6075], ["Mg", 0.667, 0.7571, 0.8202], ["Be", 0.2432, 0.3559, 0.7489], ["O", 0.3431, 0.2682, 0.4267], ["Be", 0.3802, 0.8588, 0.5853], ["N", 0.1416, 0.3613, 0.3527], ["O", 0.4008, 0.5542, 0.427], ["O", 0.5231, 0.0466, 0.4854], ["N", 0.7756, 0.3741, 0.5449], ["Be", 0.8465, 0.8998, 0.7175], ["Mg", 0.2502, 0.1375, 0.7917], ["O", 0.0522, 0.1214, 0.5325], ["O", 0.7388, 0.9915, 0.48], ["Mg", 0.8308, 0.6727, 0.6441], ["Be", 0.6301, 0.2016, 0.3199], ["Be", 0.9986, 0.1358, 0.8153], ["Be", 0.2588, 0.6623, 0.2811], ["Mg", 0.7851, 0.8329, 0.4637], ["Be", 0.4537, 0.3357, 0.2995], ["Mg", 0.2671, 0.7611, 0.6902], ["O", 0.1732, 0.7402, 0.4618], ["Be", 0.7007, 0.679, 0.7321], ["Be", 0.2534, 0.1079, 0.41], ["Mg", 0.1135, 0.8545, 0.5023], ["Be", 0.0064, 0.888, 0.7923], ["O", 0.1291, 0.081, 0.3642], ["Be", 0.4061, 0.6657, 0.5861], ["Mg", 0.1929, 0.891, 0.8606], ["Be", 0.144, 0.4995, 0.3387], ["Be", 0.9373, 0.4143, 0.4612], ["O", 0.8652, 0.7651, 0.7119], ["Mg", 0.5156, 0.4116, 0.724], ["N", 0.8007, 0.2495, 0.4504], ["Be", 0.0011, 0.5863, 0.6422], ["O", 0.0877, 0.2362, 0.7634], ["O", 0.859, 0.1626, 0.6026], ["O", 0.0505, 0.5205, 0.5972], ["Mg", 0.4221, 0.3088, 0.4985], ["O", 0.0721, 0.7924, 0.3781], ["Be", 0.9659, 0.0544, 0.3849], ["O", 0.6602, 0.3857, 0.8451], ["Be", 0.6111, 0.6069, 0.5559], ["O", 0.0285, 0.1707, 0.4375], ["H", 0.879, 0.6843, 0.2774], ["H", 0.3196, 0.8093, 0.2073], ["H", 0.6615, 0.5259, 0.2928], ["H", 0.6367, 0.7454, 0.2034], ["H", 0.1987, 0.2494, 0.8712], ["H", 0.6646, 0.6803, 0.9142], ["H", 0.3943, 0.1307, 0.872], ["H", 0.3429, 0.433, 0.9133]]}, "structure_after_r2scan": {"lattice_angstrom": [[11.0, 0.0, 0.0], [-5.5, 9.526, 0.0], [0.0, 0.0, 25.585]], "sites_fractional": [["Mo", 0.0799, 0.7124, 0.0565], ["S", 0.7464, 0.3791, 0.9953], ["S", 0.7454, 0.379, 0.1179], ["Mo", 0.2452, 0.0461, 0.0567], ["S", 0.9122, 0.7126, 0.9966], ["S", 0.9128, 0.7122, 0.1176], ["Mo", 0.0783, 0.2128, 0.0582], ["S", 0.7466, 0.8802, 0.9956], ["S", 0.7457, 0.8797, 0.1175], ["Mo", 0.2459, 0.5466, 0.0572], ["S", 0.9131, 0.2133, 0.996], ["S", 0.9109, 0.213, 0.1184], ["Mo", 0.4131, 0.8794, 0.0566], ["S", 0.0801, 0.5457, 0.9957], ["S", 0.0794, 0.5468, 0.1182], ["Mo", 0.4119, 0.3786, 0.0571], ["S", 0.0789, 0.0489, 0.9967], ["S", 0.0794, 0.0458, 0.1186], ["Mo", 0.5793, 0.7122, 0.0565], ["S", 0.244, 0.3786, 0.9969], ["S", 0.2466, 0.3803, 0.1187], ["Mo", 0.7455, 0.0467, 0.0568], ["S", 0.4123, 0.712, 0.9953], ["S", 0.4138, 0.7129, 0.1171], ["Mo", 0.5792, 0.2128, 0.0566], ["S", 0.2469, 0.8798, 0.9956], ["S", 0.2461, 0.8793, 0.1174], ["Mo", 0.7454, 0.5448, 0.0567], ["S", 0.4118, 0.2124, 0.9955], ["S", 0.4124, 0.2122, 0.1178], ["Mo", 0.9133, 0.8805, 0.057], ["S", 0.578, 0.5443, 0.996], ["S", 0.5793, 0.545, 0.1175], ["Mo", 0.9128, 0.3802, 0.0568], ["S", 0.5794, 0.0464, 0.9954], ["S", 0.5787, 0.0461, 0.1178], ["O", 0.6571, 0.3234, 0.7468], ["O", 0.3137, 0.2972, 0.2981], ["O", 0.2089, 0.0609, 0.6434], ["Mg", 0.7062, 0.1688, 0.5853], ["Be", 0.1198, 0.0361, 0.6944], ["O", 0.7242, 0.823, 0.75], ["O", 0.9177, 0.8897, 0.4011], ["Be", 0.4102, 0.5104, 0.5283], ["Mg", 0.0413, 0.339, 0.6338], ["Mg", 0.6021, 0.8621, 0.5246], ["O", 0.6574, 0.3508, 0.4471], ["Be", 0.2892, 0.4218, 0.3072], ["O", 0.9608, 0.837, 0.5981], ["Mg", 0.5542, 0.4669, 0.8392], ["N", 0.9352, 0.5136, 0.4206], ["O", 0.6878, 0.5308, 0.5952], ["Be", 0.4175, 0.0406, 0.3347], ["Be", 0.1863, 0.2648, 0.5518], ["Mg", 0.0916, 0.6147, 0.8315], ["Be", 0.9597, 0.43, 0.5517], ["Mg", 0.9297, 0.2441, 0.3768], ["Be", 0.4284, 0.0276, 0.5302], ["Be", 0.7509, 0.4511, 0.7859], ["N", 0.2852, 0.8745, 0.556], ["O", 0.0461, 0.7668, 0.8215], ["Be", 0.0987, 0.0909, 0.4747], ["N", 0.3932, 0.0711, 0.8391], ["O", 0.5197, 0.2374, 0.3193], ["Mg", 0.9314, 0.1726, 0.4966], ["Be", 0.0733, 0.6713, 0.4193], ["Be", 0.5527, 0.5556, 0.4464], ["Be", 0.4219, 0.913, 0.2779], ["Mg", 0.2048, 0.6364, 0.5253], ["N", 0.4182, 0.7522, 0.6331], ["Mg", 0.6947, 0.9579, 0.3241], ["O", 0.6966, 0.6379, 0.4226], ["O", 0.954, 0.5531, 0.8935], ["Be", 0.7681, 0.0961, 0.8258], ["Be", 0.7885, 0.3521, 0.4098], ["Be", 0.7363, 0.408, 0.6012], ["O", 0.6439, 0.7559, 0.3227], ["N", 0.3643, 0.7771, 0.2371], ["O", 0.9544, 0.954, 0.8258], ["Be", 0.8687, 0.7811, 0.55], ["Be", 0.8333, 0.0664, 0.6558], ["O", 0.7218, 0.6642, 0.8817], ["N", 0.1031, 0.727, 0.6734], ["Be", 0.0557, 0.805, 0.7156], ["O", 0.4121, 0.749, 0.7432], ["O", 0.9063, 0.4581, 0.799], ["N", 0.1369, 0.9632, 0.7458], ["Mg", 0.1568, 0.8734, 0.6157], ["O", 0.572, 0.6866, 0.221], ["O", 0.8411, 0.6266, 0.3076], ["Be", 0.5677, 0.9032, 0.6349], ["O", 0.633, 0.2524, 0.6335], ["O", 0.5728, 0.4909, 0.2868], ["O", 0.7831, 0.3109, 0.3476], ["Mg", 0.7888, 0.7326, 0.3576], ["O", 0.3891, 0.338, 0.7758], ["O", 0.9209, 0.7456, 0.4997], ["Be", 0.6891, 0.0755, 0.4631], ["Be", 0.3379, 0.5188, 0.8415], ["Mg", 0.7729, 0.316, 0.6915], ["Mg", 0.927, 0.7143, 0.8875], ["O", 0.565, 0.9666, 0.5809], ["Mg", 0.4249, 0.1825, 0.62], ["O", 0.8814, 0.07, 0.3473], ["N", 0.3761, 0.5845, 0.2903], ["Mg", 0.5155, 0.2541, 0.3953], ["Be", 0.37, 0.7003, 0.8025], ["Mg", 0.243, 0.3535, 0.4309], ["O", 0.9192, 0.185, 0.8272], ["Be", 0.5558, 0.5002, 0.6318], ["O", 0.3815, 0.0513, 0.3939], ["O", 0.5527, 0.509, 0.5038], ["O", 0.0808, 0.905, 0.9086], ["O", 0.3264, 0.7978, 0.8368], ["O", 0.6936, 0.5672, 0.7799], ["Mg", 0.7973, 0.5584, 0.4654], ["Be", 0.3048, 0.3576, 0.6498], ["Mg", 0.608, 0.9137, 0.7451], ["Be", 0.4354, 0.6836, 0.2363], ["O", 0.2875, 0.4367, 0.6981], ["O", 0.1811, 0.2902, 0.6105], ["O", 0.1584, 0.999, 0.4535], ["O", 0.1552, 0.1559, 0.8566], ["Mg", 0.3818, 0.9013, 0.4355], ["Be", 0.844, 0.4479, 0.8574], ["Be", 0.5569, 0.6285, 0.2819], ["Be", 0.0702, 0.9146, 0.3957], ["Mg", 0.0177, 0.3615, 0.7829], ["N", 0.6144, 0.0213, 0.8117], ["O", 0.4352, 0.1655, 0.5448], ["O", 0.4771, 0.6495, 0.8264], ["N", 0.562, 0.0286, 0.3092], ["O", 0.4725, 0.5492, 0.592], ["O", 0.2097, 0.5204, 0.8146], ["Mg", 0.5938, 0.2, 0.8083], ["N", 0.1384, 0.6153, 0.3189], ["O", 0.3644, 0.4135, 0.877], ["O", 0.6145, 0.5955, 0.6857], ["Be", 0.1888, 0.217, 0.3361], ["O", 0.294, 0.9123, 0.3053], ["Be", 0.0542, 0.0005, 0.8756], ["O", 0.0539, 0.4269, 0.5053], ["O", 0.4409, 0.3478, 0.653], ["O", 0.2907, 0.36, 0.5123], ["O", 0.6778, 0.9895, 0.6752], ["Be", 0.1745, 0.7804, 0.3312], ["Mg", 0.9277, 0.5251, 0.339], ["Be", 0.4518, 0.9522, 0.8314], ["Mg", 0.4672, 0.6753, 0.3637], ["O", 0.9477, 0.2884, 0.7065], ["O", 0.7188, 0.7636, 0.5419], ["Be", 0.7252, 0.2956, 0.49], ["N", 0.4059, 0.665, 0.5216], ["O", 0.4692, 0.7945, 0.4189], ["Be", 0.4169, 0.6728, 0.4577], ["Mg", 0.452, 0.6321, 0.6922], ["N", 0.9578, 0.0417, 0.6857], ["O", 0.8574, 0.4912, 0.6496], ["Be", 0.0023, 0.1832, 0.7185], ["Mg", 0.0347, 0.0544, 0.6075], ["Mg", 0.6869, 0.7545, 0.8214], ["Be", 0.2682, 0.3506, 0.7488], ["O", 0.3601, 0.2627, 0.4252], ["Be", 0.397, 0.851, 0.5866], ["N", 0.1561, 0.3556, 0.3522], ["O", 0.4157, 0.5466, 0.4256], ["O", 0.5378, 0.0323, 0.4851], ["N", 0.7931, 0.3645, 0.5454], ["Be", 0.8679, 0.8949, 0.7182], ["Mg", 0.2767, 0.1317, 0.7912], ["O", 0.0684, 0.1153, 0.5324], ["O", 0.7565, 0.9847, 0.4795], ["Mg", 0.8428, 0.6649, 0.6447], ["Be", 0.6419, 0.1964, 0.3181], ["Be", 0.0259, 0.1321, 0.8159], ["Be", 0.2703, 0.6544, 0.2812], ["Mg", 0.8007, 0.8262, 0.4636], ["Be", 0.4664, 0.3318, 0.2969], ["Mg", 0.2858, 0.7489, 0.6905], ["O", 0.1904, 0.7344, 0.4606], ["Be", 0.7252, 0.6743, 0.7329], ["Be", 0.2695, 0.102, 0.4086], ["Mg", 0.1307, 0.8487, 0.5016], ["Be", 0.0324, 0.8836, 0.7939], ["O", 0.1438, 0.0754, 0.3631], ["Be", 0.4236, 0.6575, 0.5855], ["Mg", 0.2201, 0.8894, 0.864], ["Be", 0.1539, 0.4918, 0.3397], ["Be", 0.9526, 0.4091, 0.4612], ["O", 0.8879, 0.7613, 0.7125], ["Mg", 0.5412, 0.4043, 0.7232], ["N", 0.8164, 0.2424, 0.4499], ["Be", 0.0182, 0.5794, 0.6425], ["O", 0.1127, 0.2323, 0.7639], ["O", 0.8778, 0.1573, 0.6046], ["O", 0.0678, 0.5136, 0.5977], ["Mg", 0.4415, 0.3005, 0.4973], ["O", 0.0861, 0.7864, 0.3778], ["Be", 0.9804, 0.0481, 0.3842], ["O", 0.682, 0.3813, 0.8473], ["Be", 0.6279, 0.5991, 0.5549], ["O", 0.0453, 0.1651, 0.437], ["H", 0.8916, 0.6792, 0.2773], ["H", 0.315, 0.7978, 0.208], ["H", 0.6731, 0.521, 0.2897], ["H", 0.6508, 0.7691, 0.2069], ["H", 0.2265, 0.2471, 0.8712], ["H", 0.684, 0.6737, 0.9144], ["H", 0.4216, 0.1308, 0.8725], ["H", 0.3626, 0.4292, 0.914]]}, "definitions": "The barrier for holes is the channel's valence edge less the insulator's, and that for electrons is the insulator's conduction edge less the channel's. By our own rule, the glass's valence edge passes over one filled level for every 20 anions, which in oxides usually puts it 0.2 to 0.7 eV under the highest, and with nitrogen can put it further. Its conduction edge passes over up to as many empty levels that are spread over fewer than ten atoms.", "run_times": ["r²SCAN and HSE06 on the channel in our DFT code, 2 runs (3 to 12 atoms): 8 to 30 s each on 16 vCPUs (AMD EPYC, Intel Xeon).", "melt, quench and vibrations of the glass with PET-MAD, 6 runs (147 atoms): 3,149 to 3,360 s each on 4 vCPUs (AMD EPYC).", "r²SCAN relaxation of the glass in our DFT code, 6 runs (147 atoms): 102 to 812 s each on 16 vCPUs (AMD EPYC, Intel Xeon).", "levels of the glass in our DFT code, once with HSE06 and twice with dielectric-dependent PBE0, 6 runs (147 atoms): 258 to 689 s each on 16 vCPUs (AMD EPYC, Intel Xeon).", "melt and quench of the film with PET-MAD, 16 runs (174 atoms): 2,611 to 4,003 s each on 4 vCPUs (AMD EPYC).", "relaxation of the sheet on the film with PET-MAD and D3, 16 runs (210 atoms): 623 to 987 s each on 4 vCPUs (AMD EPYC).", "r²SCAN+rVV10 relaxation of the stack in our DFT code, 16 runs (210 atoms): 82 to 425 s each on 16 vCPUs (AMD EPYC, Intel Xeon)."]}